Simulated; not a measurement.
{"capacitor": "A film of polar (Pca2₁) Hf₀.₅Zr₀.₅O₂ (001), 8 cation planes thick, at the polar bulk's lattice, between C-ended TiC(111) electrodes", "model": "It's a periodic stack at 0 K, which starts as one domain with abrupt, coherent interfaces, though the search may move their outermost anions. One slab of the electrode joins the film's top to the next image's bottom, which shorts the capacitor. The cell's area is 79.2 Å², each plane has 6 of the film's cations, and the electrodes are strained onto it. The alloy is one ordered arrangement, with the same composition in every layer, so its gap can differ from a random alloy's. Unless a change is named, the film starts stoichiometric, with each face ending in half of a plane of O, one for each outermost cation. Polarisation is counted from the cubic fluorite's, with every O kept between its two planes of cations.", "method": "Plane-wave PAW DFT in VASP 6.6.1 at 520 eV, with 2 irreducible k-points, Gaussian smearing of 0.15 eV and no spin. For each face the learned potential PET-MAD proposed structures, from a basin-hopping search of the registry and the outermost atoms' places, at one orientation of the electrode. Where it found several low ones, they were ranked by three DFT steps each, in a film of 6 cation planes whose middle was held as in the bulk. The whole stack's atoms and its third cell vector were then relaxed in r²SCAN+rVV10, with PET-MAD proposing the steps. Every other method is a single point on that structure. A barrier is the distance from the Fermi level to the film's band edge, extrapolated to its outermost cations along the straight line of the electrostatic potential at its middle's atoms, whose slope is the field. In a polar (001) fluorite that line is fitted with a tail from each face, which falls to 31% a plane, so its field is the one that the middle would have without the faces' distortions. r²SCAN+rVV10's edges are those of a crystal that repeats the film's middle, on a Γ-centred mesh and without spin–orbit coupling. Each other method's edges are those, moved by its difference from r²SCAN+rVV10 in the bulk. r²SCAN+rVV10, PBEsol, LDA and RPBE, whose gaps are too small, are each self-consistent in the whole stack, as is TASK, whose gap is wider. The values with HSE06's edges keep r²SCAN+rVV10's potential and Fermi level in the stack. The polarisation is the Berry phase of the crystal that repeats the middle, and the displacement field adds the electrons' response to the film's field, by PBEsol's optical permittivity. A layer's offset is null where it lacks a fifth or more of the bulk's anions. A contact is a pair within 1.2 times the sum of its covalent radii, and isn't a bond where anions lie between two metals.", "known_errors": "These ideal interfaces miss our marks against measured ones, which are rough, oxidised and full of defects. Our 52 barriers with HSE06's edges are a mean of 0.6 eV (28%) off, counting three that we couldn't calculate as wholly wrong, and their changes between electrodes 0.47 eV (94%), with 71% of signs right. In GaN the Fermi level always came out too near the valence band, by up to 1.2 eV. In our own tests, HSE06 in the whole stack differed from its edges alone by a mean of 0.15 eV, and by up to 0.7 (25%). An electrode twice as thick moved two stacks' barriers by up to 0.07 eV (3%), and Quantum ESPRESSO matched VASP's PBEsol barriers to a mean of 0.01 eV (under 1%). The barriers' changes on switching also miss our mark. Eight are a mean of 0.7 eV (130%) from measured ones, which is worse than guessing no change. SrRuO₃'s screening length on BaTiO₃ is 2.1 and 3.4 times two measured ones. An electrode twice as thick moved two stacks' changes by 0.05 eV (14 and 10%). Faces of nearly the same energy can have very different barriers, and the search can miss a lower one. Between HfO₂, Hf₀.₅Zr₀.₅O₂ and ZrO₂ on one electrode, beyond the usual shift between those films, 30% of the barriers differed by over 0.25 eV (14% of their mean), and the worst by 2.5 eV, which can reverse the change on switching. So such a difference may come from the face that was found, and not from the film or electrode.", "numerical_checks": "The relaxation took 6 DFT points, and left a largest force of 0.015 eV/Å. With the faces' tails fitted, r²SCAN+rVV10's voltage across the film, as the top's barrier less the bottom's, is 0.48 V, where a plain line gives 0.21. A single point with spin ended with no moment over 0.05 µB. A finer k-mesh moves PBEsol's barriers by up to 0.005 eV (0.1% of its gap), and the voltage across the film from 0.475 to 0.473 V (by 1%).", "doubts": ["Some of these results are doubtful; see the notes after them."], "the_film's_bulk": {"lattice": "stress-free", "atoms_in_its_cell": 12, "that_cell's_r²SCAN+rVV10_edges_A": [5.245, 5.035, 5.057], "angles_deg": [90.0, 90.0, 90.0], "gaps_eV": {"r²SCAN+rVV10": 4.59, "PBEsol": 4.03, "LDA": 3.97, "RPBE": 4.14, "TASK": 5.33, "HSE06": 5.75}, "the_polar_phase's_r²SCAN+rVV10_polarisation_across_the_film_uC_per_cm2": 54.7, "its_PBEsol_optical_permittivity": 5.22}, "the_electrodes": {"crystal": "rock-salt TiC", "face": "C-ended TiC(111)", "r²SCAN+rVV10_bulk_a_b_c_A": [4.319, 4.319, 4.319], "principal_strains_to_fit_the_film_percent": [-0.8, -1.1], "atomic_planes": 7, "atoms_in_its_first_plane": {"C": 10}}, "on_switching": {"about": "The downward state is the upward one inverted. Each polarity has its own lowest interfaces, so these include any change in their bonding or registry, which a real electrode may not follow. The effective screening length is ε₀ times the barrier's change over the displacement field's, and is negative where that bonding outweighs the imperfect screening.", "either_electrode": {"electron_barrier_with_the_polarisation_pointing_away_less_towards_it_eV": {"r²SCAN+rVV10": -0.48, "PBEsol": -0.48, "LDA": -0.47, "RPBE": -0.48, "TASK": -0.5, "the_methods_agree_in_sign": "yes", "PBEsol_on_a_finer_k-mesh": -0.47}, "r²SCAN+rVV10_effective_screening_length_A": -0.035}}, "polarised_upwards": {"outcome": "It stays polar, with 108% of the bulk's polarisation across its middle.", "between_the_outermost_cation_planes_A": 17.47, "barriers_at_the_bottom_and_top_eV": {"HSE06's edges on r²SCAN+rVV10's line-up": {"for_electrons": [2.33, 2.81], "for_holes": [3.49, 3.01]}, "r²SCAN+rVV10": {"for_electrons": [1.91, 2.39], "for_holes": [2.75, 2.27]}, "PBEsol": {"for_electrons": [1.66, 2.13], "for_holes": [2.43, 1.96]}, "LDA": {"for_electrons": [1.61, 2.08], "for_holes": [2.42, 1.96]}, "RPBE": {"for_electrons": [1.72, 2.21], "for_holes": [2.48, 2.0]}, "TASK": {"for_electrons": [2.3, 2.8], "for_holes": [3.09, 2.59]}, "PBEsol_on_a_finer_k-mesh": {"for_electrons": [1.65, 2.13], "for_holes": [2.44, 1.96]}}, "upward_field_in_the_film_MV_per_cm": {"r²SCAN+rVV10": 2.8, "PBEsol": 2.7, "LDA": 2.7, "RPBE": 2.8, "TASK": 2.9}, "r²SCAN+rVV10_in_the_middle": {"upward_polarisation_of_its_structure_at_no_field_uC_per_cm2": 59.3, "upward_displacement_field_uC_per_cm2": 60.6, "strain_across_the_film_percent": -0.4}, "r²SCAN+rVV10_cation_planes_from_the_bottom": {"height_A": [0.0, 2.52, 5.06, 7.58, 10.1, 12.61, 15.09, 17.47], "cations'_offset_above_their_layer's_anions_A": [null, 0.28, 0.31, 0.31, 0.32, 0.33, 0.32, null], "that_offset_in_the_bulk_A": [0.29, 0.29, 0.29, 0.29, 0.29, 0.29, 0.29, 0.29], "states_at_the_Fermi_level_per_eV_and_cation": [0.057, 0.0025, 0.00021, 1.1e-05, 3e-05, 0.00039, 0.005, 0.068], "nearest_phase_of_each_pair_of_neighbouring_layers": ["polar upwards", "polar upwards", "polar upwards", "polar upwards", "polar upwards", "polar upwards", "polar upwards, but distorted"], "cations'_mean_Bader_charge_e": [2.54, 2.67, 2.67, 2.67, 2.67, 2.67, 2.66, 2.5]}, "r²SCAN+rVV10_interfaces": {"bottom": {"outermost_cations_to_the_electrode's_first_plane_A": 1.64, "that_plane's_buckling_A": 0.49, "outermost_non-metals'_heights_beyond_those_cations_A": {"O": [1.14, 1.33, 1.45, 2.02, 2.03, 2.05]}, "contacts_from_the_film_to_the_electrode": [{"pair": "O–C", "per_nm2": 3.8, "shortest_and_mean_A": [1.39, 1.4]}, {"pair": "O–Ti", "per_nm2": 16.4, "shortest_and_mean_A": [2.01, 2.13]}, {"pair": "Hf–C", "per_nm2": 12.6, "shortest_and_mean_A": [2.28, 2.59]}, {"pair": "Zr–C", "per_nm2": 13.9, "shortest_and_mean_A": [2.33, 2.67]}, {"pair": "Zr–Ti", "per_nm2": 8.8, "shortest_and_mean_A": [3.21, 3.55]}, {"pair": "Hf–Ti", "per_nm2": 8.8, "shortest_and_mean_A": [3.38, 3.68]}], "this_face_has_reacted": "The electrode took 3 of the film's O in each cell, against 6 of its cations in a plane.", "Bader_charge_of_the_electrode's_nearer_half_e_per_nm2": 2.59, "outermost_non-metals'_mean_Bader_charges_e": {"O": -1.26}, "search": "PET-MAD relaxed 192 structures, and DFT tried 4. In J/m² over the chosen one they had 0.00, 0.03, 0.01, 0.07 in r²SCAN+rVV10, roughly, and 0.00, 0.08, 0.09, 0.11 on PET-MAD."}, "top": {"outermost_cations_to_the_electrode's_first_plane_A": 1.54, "that_plane's_buckling_A": 0.42, "outermost_non-metals'_heights_beyond_those_cations_A": {"O": [-0.45, -0.34, -0.32, 1.93, 1.97, 1.99]}, "contacts_from_the_film_to_the_electrode": [{"pair": "O–Ti", "per_nm2": 11.4, "shortest_and_mean_A": [2.03, 2.07]}, {"pair": "Hf–C", "per_nm2": 13.9, "shortest_and_mean_A": [2.26, 2.6]}, {"pair": "Zr–C", "per_nm2": 13.9, "shortest_and_mean_A": [2.3, 2.62]}, {"pair": "Zr–Ti", "per_nm2": 10.1, "shortest_and_mean_A": [3.04, 3.57]}, {"pair": "Hf–Ti", "per_nm2": 10.1, "shortest_and_mean_A": [3.33, 3.58]}], "the_film_is_reconstructed_here": "Its atoms under the outermost cations lie up to 1.1 Å from the bulk's sites.", "this_face_has_reacted": "The electrode took 3 of the film's O in each cell, against 6 of its cations in a plane.", "Bader_charge_of_the_electrode's_nearer_half_e_per_nm2": -1.85, "outermost_non-metals'_mean_Bader_charges_e": {"O": -1.29}, "search": "PET-MAD relaxed 192 structures, and DFT tried 4. In J/m² over the chosen one they had 0.01, 0.00, 0.23, 0.30 in r²SCAN+rVV10, roughly, and -0.11, 0.00, 0.11, 0.18 on PET-MAD."}}, "r²SCAN+rVV10_structure": {"formula": "O96Hf24Zr24C40Ti30", "cell_A": [[5.245, 0.0, 0.0], [0.005, 15.105, 0.0], [2.05, -7.221, 28.684]], "only_these_atoms_are_printed": "those from 0.7 Å inside the outermost cations' planes to 3.7 Å outside", "atoms_x_y_z_A": "Ti 3.08 4.78 -3.45; Ti 0.44 0.28 -3.35; Ti 3.09 10.91 -3.28; Ti 2.99 7.78 -3.23; Ti 3.13 1.69 -3.23; Ti 3.12 13.83 -3.21; Ti 0.46 9.25 -3.17; Ti 0.47 6.30 -3.14; Ti 0.40 12.38 -3.11; Ti 0.57 3.31 -2.99; O 1.37 7.83 -2.05; O 4.11 0.10 -2.03; O 3.79 12.33 -2.02; C 1.30 1.64 -1.91; C 1.53 14.14 -1.82; C 3.49 6.22 -1.75; C 1.63 4.60 -1.70; C 3.78 9.32 -1.68; C 4.07 3.88 -1.62; C 1.49 10.61 -1.61; C 2.60 9.90 -1.47; O 3.74 2.54 -1.45; C 1.45 0.40 -1.44; C 3.00 4.88 -1.42; O 4.79 6.45 -1.33; O 0.63 13.29 -1.14; Zr 2.40 12.57 -0.12; Zr 2.61 7.54 -0.05; Hf 4.96 15.08 -0.03; Zr 2.29 2.51 0.05; Hf 5.16 10.05 0.06; Hf 5.21 4.96 0.08; O 3.95 11.05 17.01; O 4.67 0.60 17.12; O 2.03 1.76 17.15; Zr 2.77 15.07 17.35; Hf 4.93 7.34 17.35; Hf 0.14 2.40 17.40; Zr 2.53 4.95 17.50; Hf 5.21 12.57 17.61; Zr 2.26 10.15 17.61; C 4.66 4.28 18.80; C 2.02 7.53 18.81; C 3.17 6.83 18.89; C 0.57 4.95 18.91; C 2.17 13.47 18.93; C 3.34 12.86 19.06; C 1.00 14.08 19.14; C 0.85 8.03 19.16; C 3.48 3.71 19.19; C 0.80 11.06 19.22; O 3.35 9.68 19.40; O 0.70 2.05 19.43; O 3.36 0.62 19.45; Ti 4.32 11.11 20.47; Ti 4.26 8.15 20.53; Ti 1.67 3.57 20.54; Ti 1.64 9.70 20.55; Ti 4.26 14.21 20.57; Ti 1.65 0.61 20.58; Ti 4.25 2.04 20.59; Ti 1.62 6.58 20.67; Ti 1.60 12.56 20.68; Ti 4.25 5.10 20.69"}}, "notes_on_the_results": {"doubts": ["In this stack, the bottom electrode's plane 1, counted from the film, rearranged, with atoms 1.5 Å (rms) from its crystal's sites.", "In this stack, the top electrode's plane 1, counted from the film, rearranged, with atoms 1.3 Å (rms) from its crystal's sites.", "In this stack, the bottom face reacted in the search and isn't abrupt, as the electrode took 3 of the film's O in each cell, against 6 of its cations in a plane.", "In this stack, the top face reacted in the search and isn't abrupt, as the electrode took 3 of the film's O in each cell, against 6 of its cations in a plane."]}, "run_times": ["r²SCAN+rVV10 relaxation of the film's bulk crystal in VASP (12 atoms): 974 s on 32 vCPUs (AMD EPYC).", "r²SCAN+rVV10, PBEsol, LDA, RPBE, TASK band edges of the film's bulk crystal in VASP (12 atoms): 110 s on 32 vCPUs (AMD EPYC).", "HSE06 band edges of the film's bulk crystal in VASP (12 atoms): 2,856 s on 32 vCPUs (AMD EPYC).", "r²SCAN+rVV10 Berry phases and PBEsol optical permittivity of the film's bulk crystal in VASP (12 atoms): 1,084 s on 32 vCPUs (AMD EPYC).", "r²SCAN+rVV10 relaxation of an electrode's bulk crystal in VASP (8 atoms): 642 s on 16 vCPUs (AMD EPYC).", "search for an interface's structure with the learned potential PET-MAD, 2 runs (142 atoms): 611 to 727 s each on 32 vCPUs (Intel Xeon).", "first relaxation of a capacitor with the learned potential PET-MAD, 8 runs (178 to 214 atoms): 17 to 24 s each on 8 vCPUs (AMD EPYC).", "r²SCAN+rVV10 relaxation of a capacitor in VASP, with steps from PET-MAD, 8 runs (178 to 214 atoms): 2,113 to 8,195 s each on 32 vCPUs (AMD EPYC).", "r²SCAN+rVV10 single point of a capacitor in VASP, with Bader charges by critic2 (214 atoms): 4,924 s on 32 vCPUs (AMD EPYC).", "PBEsol, LDA, RPBE single points of a capacitor in VASP (214 atoms): 3,202 s on 32 vCPUs (AMD EPYC).", "PBEsol single point of a capacitor in VASP (214 atoms): 4,095 s on 32 vCPUs (AMD EPYC).", "r²SCAN+rVV10 single point of a capacitor with spin in VASP (214 atoms): 4,125 s on 32 vCPUs (Intel Xeon).", "TASK single point of a capacitor in VASP (214 atoms): 2,454 s on 32 vCPUs (AMD EPYC).", "r²SCAN+rVV10 band edges and Berry phase of a crystal that repeats the film's middle in VASP (12 atoms): 74 s on 32 vCPUs (Intel Xeon)."]}